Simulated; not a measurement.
{"formula": "Sc2W3O12", "space_group": "Pbcn", "property": "vacancy", "of": {"defect": "W vacancy", "site": ["W", "4c", 0, 0.9755, 0.25], "charge": 0}, "method": {"name": "r²SCAN supercell, relaxed in a fixed cell", "program": "dft", "known_error": "In 25 pure metals the vacancy's energy was 0.3 eV from the measured one on average and up to 1.1 eV off, and five vacancies other than O's in compounds with a gap were 0.2 to 1.1 eV too low; no alloy or metallic compound was checked, and of magnetic compounds only two oxides, whose O vacancies were 0.3 and 0.9 eV too high."}, "notes": ["It is in a supercell of 136 atoms that repeats every 13.7 Å.", "In the compound the chemical potential of W is at most its element's, and wherever it is lower, the vacancy costs less by as much.", "Only the neutral defect was calculated, though in a crystal with a gap a charged one may cost less.", "An element's sites are numbered in the order in which the structure lists them.", "The values leave out spin–orbit coupling.", "The remaining notes are on the crystal's structure and ground state.", "In a wide-gap oxide of Ti, V, Nb, Ta, Mo or W, the gap in r²SCAN is typically 0 to 15% below the measured edge of absorption, by our tests."], "values": {"formation_energy_with_its_atom_put_in_its_element_eV": 13.02, "the_same_with_no_atom_moved_eV": 19.17, "element_as": "bcc W (space group Im-3m)", "change_of_net_moment_muB": 2.0}, "structure": {"cell": {"a": 13.365, "b": 9.621, "c": 9.718}, "sites": [["Sc", "8d", 0.119, 0.2493, 0.0342], ["W", "4c", 0, 0.9755, 0.25], ["W", "8d", 0.1444, 0.3959, 0.3809], ["O", "8d", 0.0275, 0.3216, 0.4247], ["O", "8d", 0.0604, 0.1301, 0.8742], ["O", "8d", 0.0904, 0.0828, 0.1689], ["O", "8d", 0.1397, 0.4219, 0.9081], ["O", "8d", 0.1692, 0.3634, 0.2044], ["O", "8d", 0.2392, 0.3212, 0.4853]], "relaxed_in": "r²SCAN", "starting_structure": "a measured one from the Crystallography Open Database"}, "ground_state": {"method": "r²SCAN", "program": "dft", "energy_above_hull_meV_per_atom": 0, "magnetic_order": "none"}, "notes_on_the_results": {"notes": ["Of the sites that DFT relaxed, the cheapest is W1.", "Relaxing moves the nearest atoms: 4 O by 0.13 to 0.25 Å inwards. That counts only the distance from the site, and the whole move is up to 1.10 Å. The distances that shorten by 0.4 Å or more, to under 3.6 Å, are 1 O–O from 2.90 to 1.21 Å, 1 O–O from 2.89 to 1.39 Å, 2 O–Sc from 4.33 to 3.14 Å, 2 O–O from 3.49 to 3.05 Å, 2 O–O from 3.80 to 3.38 Å and 2 O–O from 4.76 to 3.49 Å.", "The crystal's gap in r²SCAN is 4.61 eV, and the vacancy leaves 1.0 electrons in it, about 0.4 eV above the valence band, and 4.0 electrons in it, about 2.5 eV above the valence band, and 2.0 empty states in it, about 3.5 eV above the valence band. Further filled levels lie up to about 0.2 eV above the valence band.", "A learned potential (PET-OMat) gave DFT its first guesses. It also pushed the atoms around this vacancy to look for other minima, and the lowest that it reached in that way led DFT to a higher form. 12 further starting structures for DFT had a new bond or two between the vacancy's anions. One of those gave the lowest form. Also relaxed: W1 from a starting structure with bonded anions, 0.03 eV higher (its largest move is O's 1.09 Å, its shortest new contact is O–O at 1.21 Å and its highest filled level lies about 2.5 eV above the valence band); W2 from a starting structure with bonded anions, 0.05 eV higher (its largest move is O's 2.84 Å, its shortest new contact is O–O at 1.31 Å and its highest filled level lies about 2.4 eV above the valence band); W2 from a starting structure with bonded anions, 0.23 eV higher (its largest move is O's 3.51 Å, its shortest new contact is O–O at 1.31 Å and its highest filled level lies about 2.6 eV above the valence band); W1 from a pushed guess, 0.36 eV higher; W2 from the undistorted crystal, 0.46 eV higher; W1 from a starting structure with bonded anions, 0.47 eV higher; W2 from its first guess, 0.50 eV higher; W2 from a pushed guess, 0.53 eV higher; W1 from a starting structure with bonded anions, 0.56 eV higher; W2 from a starting structure with bonded anions, 0.58 eV higher; W1 from the undistorted crystal, 0.59 eV higher; W2 from a starting structure with bonded anions, 0.64 eV higher; and 2 more."]}, "run_times": {"this_property": ["The learned potential PET-OMat, relaxations of a supercell with a vacancy (135 atoms, 2 defect positions): 9.5 min on 16 vCPUs (Intel Xeon).", "r²SCAN relaxation in a fixed cell, 25 runs (4 k-points): from 89 s (136 atoms, 7 steps) to 14 min (135 atoms, spin-polarised, 21 steps) on 16 vCPUs (AMD EPYC), summing to 2.3 h.", "r²SCAN single point, 44 runs: from 20 s (68 atoms, 8 k-points) to 4.3 min (135 atoms, 4 k-points, spin-polarised) on 16 vCPUs (AMD EPYC), summing to 79 min.", "Together these used 60 vCPU-hours.", "Its runs, timed or not, include those on the perfect crystal, but not any shared ones behind its element's energy."]}}